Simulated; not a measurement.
{"formula": "Fe2RhIr", "space_group": "P4/mmm", "property": "orbital make-up of the electronic states", "method": {"name": "r²SCAN, with Löwdin's projections of the states", "program": "our DFT code", "known_error": "In our tests on 61 crystals, our DFT code and VASP agreed within 0.05 eV on a centre and 1 point on a share nine times in ten, but another choice of orbitals often changes a share by 10 to 60% of itself, and typically moves a centre by 0.1 eV, or by 0.3 for an early metal's d and 0.7 for a metal's p."}, "notes": ["Our DFT code projects the states on free atoms' orbitals, made orthogonal by Löwdin's method, and our own script averages over energy, so counts and shares are approximate.", "A shell's centre is the mean energy of the middle 80% of its filled states, over all its element's atoms, and its marks are the means around their 10% and 90% points. Its count includes its share of the bonds, so a formally empty shell has one too.", "Energies are from the Fermi level, and states are counted down to −12 eV. A shell may have gaps between its marks, so its centre is a mean and needn't be a level. Weight in a distant band can pull a mark far out, and the centre too.", "Densities of states are of both spins, and are converged to about 5%, except beside narrow peaks and in dips. Those at the Fermi level are averaged over about 0.1 eV, so beside a steep edge they take in its tail.", "The rest of the states lies in shells that aren't named, such as most elements' outer s, or in no orbital, as between the atoms. Most metals' empty p shells aren't projected on, so their neighbours' counts and shares take in part of that weight.", "These states are calculated without spin–orbit coupling, which would split Ir 5d.", "The remaining notes are on the crystal's structure and ground state.", "r²SCAN puts the magnetic metals Cr, Fe and Co too low in energy beside many of their compounds, so one that has been made can seem unstable, most of all where that element is among its competing phases.", "r²SCAN can give a metal moments that are too large, or that the real one lacks, and can choose the wrong order."], "caution": "The crystal's structure or ground state is in some doubt; see the notes after the results.", "values": {"filled_shells": {"Fe 3d": {"electrons_per_atom": 6.4, "centre_eV": -4.13, "lower_mark_eV": -6.0, "upper_mark_eV": -1.6}, "Rh 4d": {"electrons_per_atom": 8.4, "centre_eV": -3.27, "lower_mark_eV": -5.7, "upper_mark_eV": -1.3}, "Ir 5d": {"electrons_per_atom": 8.1, "centre_eV": -3.65, "lower_mark_eV": -6.0, "upper_mark_eV": -1.3}}, "states_at_the_fermi_level_per_eV_per_atom": 0.25, "mean_states_per_eV_per_atom_in_ranges_from_the_fermi_level": {"−1.5 to 0 eV": 0.65, "−0.3 to 0 eV": 0.14, "0 to 0.3 eV": 0.82, "0 to 1.5 eV": 1.44}, "shares_at_the_fermi_level_percent": {"Rh 4d": 39, "Fe 3d": 35, "Ir 5d": 19, "the rest": 6}, "states_at_the_fermi_level_per_eV_per_atom_of_its_element": {"Fe 3d": 0.18, "Rh 4d": 0.4, "Ir 5d": 0.19}}, "structure": {"cell": {"a": 4.22, "c": 2.985}, "sites": [["Fe", "2e", 0, 0.5, 0.5], ["Rh", "1a", 0, 0, 0], ["Ir", "1c", 0.5, 0.5, 0]], "relaxed_in": "r²SCAN", "starting_structure": "a calculated one from the Alexandria database"}, "ground_state": {"method": "r²SCAN", "program": "our DFT code", "energy_above_hull_meV_per_atom": 6, "magnetic_order": "antiferromagnetic"}, "notes_on_the_results": {"notes": ["Within 1.5 eV of the Fermi level the density of states, per eV and atom and averaged over about 0.1 eV, is highest (2.38) at +1.25 eV. It stays above half of that from +0.43 to +1.43 eV. Within 1.5 eV of the Fermi level it is lowest (0.13) at −0.20 eV.", "The remaining notes are on the crystal's structure and ground state.", "The crystal's relaxation moved far from the starting structure.", "The crystal's relaxation began in space group Cmmm with 4 atoms in the primitive cell, and ended within 0.03 Å of the higher symmetry of space group P4/mmm."]}, "run_times": {"this_property": ["Our DFT code, r²SCAN single point with density of states (8 atoms, 486 k-points, 2,816-point k-mesh for the density of states, spin-polarised): 87 s on 16 vCPUs (Intel Xeon)."]}}